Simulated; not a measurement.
{"material": "rutile TiO₂ with 2 Sc for Ti and 2 Sb for Ti in 8 formula units, in the lowest arrangement found, stress-free", "wanted": "its permittivity, soft modes and gap, as a capacitor's dielectric", "series": ["rutile TiO₂ with 2 Sc for Ti in 8 formula units, made neutral, in the lowest arrangement found, stress-free: what makes it neutral changes", "rutile TiO₂ with 2 M for Ti and 2 Sb for Ti in 8 formula units, in the lowest arrangement found, stress-free: M changes", "rutile TiO₂ with 2 Sc for Ti and 2 M for Ti in 8 formula units, in the lowest arrangement found, stress-free: M changes", "rutile TiO₂ with n times 1 Sc for Ti and 1 Sb for Ti, in the lowest arrangement found, stress-free: the share changes"], "method": "Plane-wave PAW DFT in VASP 6.6.1 (a patched build, r10), at 0 K and without spin, in a neutral periodic cell, Ti₄Sc₂Sb₂O₁₆. It has a cutoff of 600 eV, mostly the GW potentials, a correction for Pulay stress, and 16 k-points, moved a quarter of a step off Γ. The learned potential PET-MAD relaxed all 30 distinct arrangements of the added and missing atoms. It then searched for distortions from 204 shaken starts, and PBEsol relaxed its lowest 6 minima and went on from the lowest. The arrangements had two searches, of which the second and longer favoured symmetric ones, and replaced the first only if PBEsol put it 3 meV per formula unit lower. As the cell repeats, its added Sc and Sb atoms form endless sheets of sites under 4.7 Å apart. Each functional relaxed the atoms and the lattice itself, and went on downhill wherever a vibration at Γ was unstable, alone or with a strain, whose stiffness was taken from the learned potential. So only distortions with this cell's period were tried. Force constants are by central differences: along all 69 directions in PBEsol, and along the soft and polar ones (11 in r²SCAN+rVV10 and 13 in the LDA) in the others, with PBEsol's between the rest. Optical permittivities and Born charges are by perturbation theory, which VASP doesn't have for meta-GGAs. So each permittivity that is labelled r²SCAN+rVV10 has that functional's structure and forces, but PBEsol's optical part and Born charges on that structure. For fields of 1 MV/cm, the atoms are relaxed at fixed strain under the field's forces on their zero-field Born charges, with the symmetry that the field leaves. Gaps are on a finer mesh through Γ. A hybrid's is for the r²SCAN+rVV10 structure, as PBEsol's gap there plus the hybrid's change from it on a coarse mesh. The dielectric-dependent hybrid is PBE0 with its share of exact exchange set to 1 over PBEsol's mean optical permittivity there.", "definitions": "Permittivities are relative and at fixed strain, for one domain with classical ions at 0 K, and have no part from moving walls, hopping defects or carriers. a, b and c are the conventional axes of the ideal rutile structure, as this cell deforms them. Where it shears them, values along a, b and c are along the three perpendicular directions that lie nearest to them. A mean is a third of the trace. A numerical range is for every force constant being 0.1 eV/Å² stiffer or softer, and a permittivity is given as over a value where a direction that carries a dipole is too flat to resolve. The permittivity between two fields is the change in electric displacement over the change in field, each applied to the relaxed cell. An axis's soft mode is the lowest transverse vibration that gives at least a tenth of the ions' permittivity along it, or else the one that gives most. Where several give about a tenth, a slight change in the forces can change which that is. A negative frequency is an imaginary one. A polar distortion is one that allows a polarisation which the ions on their ideal sites wouldn't, and may be only a dopant's off-centring. Shifts are from the nearest ideal sites, less the anions' mean shift. Their polarisation has no part from the electrons, and includes that of the atoms that move around a dopant or vacancy, which isn't ferroelectricity. Space groups hold within 0.012 Å, and coordinations are Hoppe's effective ones. A cell's framework is the bonds of the cations on Ti's sites, up to 1.3 times each one's mean length. The cell counts as its phase while it keeps most of the ideal framework's bonds, gains few others, and keeps roughly its shape, so it may be tilted, distorted, or rebuilt around a dopant.", "known_errors": ["Against measurements, where the first method is judged by marks that were set beforehand. In these checks alone, a cell with any polar distortion counts as having a 1/ε of 0, since none of the measured crystals is ferroelectric.", "1/ε of rutile, anatase, SnO₂ and GeO₂ at room temperature, in r²SCAN+rVV10, PBEsol and the LDA: 7 values are off by a mean 27%, 31% and 21%, or with signs −23%, −31% and −19% (mark 20%). That misses.", "1/ε of rutile, titanates and BaZrO₃ under 50 K, in r²SCAN+rVV10, PBEsol and the LDA: 6 values are off by a mean 32%, 49% and 31%, or with signs −27%, −49% and −2.7% (mark 20%). That misses.", "1/ε between undoped oxides or their axes, in r²SCAN+rVV10, PBEsol and the LDA: 20 changes are off by 23%, 24% and 26% of their mean size (mark 50%); the sign is right in 20, 20 and 20 of 20 (mark 80%). That passes. Scored again afterwards, with each polar cell's own permittivity: 20 changes are off by 24%, 26% and 26% of their mean size; the sign is right in 20, 19 and 20 of 20.", "1/ε with doping or alloying, in rutile, perovskites and MgO, where Al in rutile has only a sign, in r²SCAN+rVV10, PBEsol and the LDA: 7 changes are off by 132%, 122% and 136% of their mean size (mark 50%); the sign is right in 8, 5 and 7 of 10 (mark 80%). That misses. Scored again afterwards, with each polar cell's own permittivity: 7 changes are off by 62%, 72% and 63% of their mean size; the sign is right in 8, 6 and 7 of 10.", "SrTiO₃'s permittivity between ±1 MV/cm at room temperature, from a fit that is probably extrapolated, and which of two directions in rutile a field lowers more, in r²SCAN+rVV10, PBEsol and the LDA: 1 value is off by 39%, 54% and 17%, or with signs 39%, 54% and 17% (mark 30%); the sign is right in 1, 1 and 1 of 1 (mark 100%). That misses.", "Undoped oxides' soft modes at room temperature, in r²SCAN+rVV10, PBEsol and the LDA: 11 values are off by a mean 17%, 27% and 15%, or with signs −14%, −27% and −9% (mark 15%). That misses.", "Undoped oxides' lattice constants at room temperature, in r²SCAN+rVV10, PBEsol and the LDA: 12 values are off by a mean 0.2%, 0.3% and 1.2%, or with signs −0.2%, −0.3% and −1.2% (mark 0.5%). That passes.", "Undoped oxides' optical permittivity, which for the first method is PBEsol's on its structure, in r²SCAN+rVV10, PBEsol and the LDA: 7 values are off by a mean 15%, 16% and 15%, or with signs 15%, 16% and 15% (mark 10%). That misses.", "Undoped oxides' gaps, mostly optical ones, in HSE06, the dielectric-dependent hybrid, r²SCAN+rVV10, PBEsol and the LDA: 18 values are off by a mean 8%, 6%, 29%, 42% and 40%, or with signs −2.6%, 3.0%, −29%, −42% and −40% (mark 10%); 11 changes are off by 38%, 20%, 38%, 48% and 43% of their mean size (mark 50%); the sign is right in 10, 11, 10, 9 and 10 of 11 (mark 80%). That passes.", "Undoped rutile TiO₂ is much too soft here. Its permittivity in r²SCAN+rVV10 is about 270 along a and 440 along c, against a measured 90 and 167 at room temperature, and 115 and 251 at 4 K (Samara and Peercy). So it probably turns polar too readily with strain or dopants. In PBEsol even the stress-free crystal distorts, by its vibration at (½, ½, ¼), which the real one doesn't.", "A ferroelectric cell's permittivity is that of one frozen domain. So a dopant or strain that makes it more polar can lower it here, and yet raise it at room temperature, by bringing the Curie point nearer. No such permittivity has a check against measurements.", "A finer k-mesh moved a soft mode's force constant by up to 0.1 eV/Å² in rutile, anatase and SrTiO₃, which is about 3% of a permittivity of 100, and 30% of one of 1,000. Equivalent axes can differ by as much. Four cases were repeated whole on finer meshes, which moved their gaps by under 1%.", "In the first 63 repeats in Quantum ESPRESSO, with other potentials, PBEsol's 1/ε differed by a median 3%. Soft crystals differed more: KTaO₃'s permittivity was about 330 here and 2,500 there, and BaO's 109 and 75.", "A doped cell is one arrangement, and not an average over them. So the arrangement, and the cell's shape, can decide the sign of a change, and of a trend with the share.", "The learned potential slightly favours polar forms. Of the first 135 cells that were searched again from another seed, two ended lower, by 1 and 4 meV per formula unit. "], "static_permittivity_along_a_b_c": {"r²SCAN+rVV10": [47.1, 47.1, 32.1], "PBEsol": [47.5, 47.5, 33.5], "LDA": [45.7, 45.7, 32.1]}, "mean_static_permittivity": {"r²SCAN+rVV10": 42.1, "PBEsol": 42.8, "LDA": 41.2}, "principal_static_permittivities": {"r²SCAN+rVV10": [31.8, 35.3, 59.2], "PBEsol": [32.7, 33.7, 62.2], "LDA": [32.0, 36.3, 55.2]}, "optical_permittivity_along_a_b_c": {"PBEsol on the r²SCAN+rVV10 structure": [5.66, 5.66, 6.35], "PBEsol": [5.61, 5.61, 6.34], "LDA": [5.68, 5.68, 6.36]}, "along b (the most polarisable axis in PBEsol)": {"static_permittivity's_numerical_range": {"r²SCAN+rVV10": [46.1, 48.2], "PBEsol": [46.4, 48.7], "LDA": [44.7, 46.8]}, "permittivity_between_fields_of_±1_MV_per_cm": {"r²SCAN+rVV10": 47.4, "PBEsol": 47.1, "LDA": 45.7}, "polarisation_gained_in_each_field_uC_per_cm2": {"r²SCAN+rVV10": [4.11, 4.11], "PBEsol": [4.08, 4.08], "LDA": [3.96, 3.96]}, "energy_stored_in_each_field_J_per_cm3": {"r²SCAN+rVV10": [2.06, 2.06], "PBEsol": [2.01, 2.01], "LDA": [1.98, 1.98]}}, "soft_mode_along_a_b_c_per_cm": {"r²SCAN+rVV10": [117, 117, 270], "PBEsol": [110, 110, 300], "LDA": [198, 198, 333]}, "its_share_of_the_ions'_permittivity": {"r²SCAN+rVV10": [0.11, 0.11, 0.11], "PBEsol": [0.12, 0.12, 0.1], "LDA": [0.13, 0.13, 0.7]}, "the_cell's_lowest_and_highest_optical_vibration_per_cm": {"PBEsol": [98, 777]}, "gap_eV": {"r²SCAN+rVV10": 2.39, "PBEsol": 1.87, "LDA": 1.87, "HSE06": 3.6, "dielectric-dependent hybrid": 3.56}, "dielectric-dependent_hybrid's_share_of_exact_exchange": 0.17, "space_group": {"r²SCAN+rVV10": "C2/m", "PBEsol": "C2/m", "LDA": "C2/m"}, "a_b_c_A": {"r²SCAN+rVV10": [4.659, 4.659, 3.058], "PBEsol": [4.672, 4.672, 3.055], "LDA": [4.627, 4.627, 3.032]}, "angles_deg": {"r²SCAN+rVV10": [89.9, 90.1, 91.5], "PBEsol": [89.9, 90.1, 91.7], "LDA": [89.9, 90.1, 91.4]}, "volume_per_formula_unit_A3": {"r²SCAN+rVV10": 33.18, "PBEsol": 33.33, "LDA": 32.45}, "mean_polar_shift_of_Ti_along_a_b_c_A": {"r²SCAN+rVV10": [0.0, 0.0, 0.0], "PBEsol": [0.0, 0.0, 0.0], "LDA": [0.0, 0.0, 0.0]}, "what_explains_them_in_r²SCAN+rVV10": {"by_element": {"Ti": {"mean_bond_A": 1.954, "shortest_bond_A": 1.853, "coordination": 5.7, "largest_shift_A": 0.12, "mean_PBEsol_born_charge_along_a_b_c_e": [5.87, 5.87, 6.55]}, "Sc": {"mean_bond_A": 2.08, "shortest_bond_A": 2.063, "coordination": 6.0, "largest_shift_A": 0.0, "mean_PBEsol_born_charge_along_a_b_c_e": [3.93, 3.93, 5.15]}, "Sb": {"mean_bond_A": 1.987, "shortest_bond_A": 1.959, "coordination": 6.0, "largest_shift_A": 0.06, "mean_PBEsol_born_charge_along_a_b_c_e": [5.22, 5.22, 5.66]}, "O": {"largest_shift_A": 0.1, "mean_PBEsol_born_charge_along_a_b_c_e": [-2.61, -2.61, -2.99]}}, "framework's_bonds": {"ideal": 48, "lost": 0, "new": 0}, "valence_edge": {"over_the_mean_potential_at_the_oxygen_cores_eV": 122.69, "elements'_shares": {"O": 0.99}}, "conduction_edge": {"over_the_mean_potential_at_the_oxygen_cores_eV": 125.09, "elements'_shares": {"Ti": 0.56, "O": 0.19, "Sb": 0.17, "Sc": 0.08}}}, "changes": {"from": "rutile TiO₂, stress-free", "1000 over the mean static permittivity": {"r²SCAN+rVV10": 20.6, "PBEsol": 21.2, "LDA": 20.2, "methods_agree_on_the_sign": "yes"}, "the permittivity between fields of ±1 MV/cm along the most polarisable axis": {"r²SCAN+rVV10": -256.6, "PBEsol": -367.9, "LDA": -226.3, "methods_agree_on_the_sign": "yes"}, "the gap, in eV": {"r²SCAN+rVV10": 0.18, "PBEsol": 0.0, "LDA": 0.03, "HSE06": 0.2, "dielectric-dependent hybrid": 0.56, "methods_agree_on_the_sign": "too close to tell"}}, "r²SCAN+rVV10_structure": {"cell_A": [[4.596, 4.596, 0.0], [4.72, -4.72, -0.009], [-4.653, 0.056, -6.112]], "fractional_positions": {"Ti": "0.3803 0.8708 0.7606; 0.8697 0.3792 0.7394; 0.2441 0.2291 0.4882; 0.0059 0.0209 0.0118", "Sc": "0.1250 0.6250 0.2500; 0.6250 0.1250 0.2500", "Sb": "0.7552 0.7559 0.5105; 0.4948 0.4941 0.9895", "O": "0.3734 0.1766 0.7467; 0.3746 0.5735 0.7492; 0.0579 0.7577 0.5131; 0.4552 0.7577 0.5131; 0.1256 0.3101 0.2513; 0.1244 0.9399 0.2487; 0.1921 0.4923 0.9869; 0.8766 0.0734 0.7533; 0.8754 0.6765 0.7508; 0.5572 0.2572 0.5156; 0.9584 0.2572 0.5156; 0.6253 0.4377 0.2505; 0.2916 0.9928 0.9844; 0.6928 0.9928 0.9844; 0.6247 0.8123 0.2495; 0.7948 0.4923 0.9869"}}, "run_times": ["a search with the learned potential PET-MAD, 3 runs (24 atoms): 78 to 116 s each on 16 vCPUs (AMD EPYC, Intel Xeon).", "a search with the learned potential PET-MAD, 3 runs (24 atoms): 90 to 150 s each on 32 vCPUs (Intel Xeon).", "PBEsol relaxation in VASP, 18 runs (24 atoms): 81 to 366 s each on 16 vCPUs (AMD EPYC, Intel Xeon).", "PBEsol forces on displaced atoms in VASP, 6 runs (24 atoms): 1,036 to 1,379 s each on 16 vCPUs (AMD EPYC).", "r²SCAN+rVV10 relaxation in VASP, 3 runs (24 atoms): 382 to 1,262 s each on 16 vCPUs (AMD EPYC, Intel Xeon).", "PBEsol permittivity and Born charges by perturbation theory in VASP, 3 runs (24 atoms): 2,264 to 2,515 s each on 16 vCPUs (AMD EPYC).", "r²SCAN+rVV10 forces on displaced atoms in VASP, 8 runs (24 atoms): 488 to 1,555 s each on 16 vCPUs (AMD EPYC, Intel Xeon).", "r²SCAN+rVV10 relaxation under constant forces in VASP, 2 runs (24 atoms): 685 to 1,745 s each on 16 vCPUs (AMD EPYC).", "r²SCAN+rVV10 levels on a fine mesh in VASP (24 atoms): 983 s on 16 vCPUs (AMD EPYC).", "PBEsol relaxation under constant forces in VASP (24 atoms): 271 s on 16 vCPUs (AMD EPYC).", "PBEsol levels on a fine mesh in VASP, 4 runs (24 atoms): 188 to 442 s each on 16 vCPUs (AMD EPYC, Intel Xeon).", "LDA relaxation in VASP, 3 runs (24 atoms): 80 to 484 s each on 16 vCPUs (AMD EPYC).", "LDA forces on displaced atoms in VASP, 5 runs (24 atoms): 135 to 858 s each on 16 vCPUs (AMD EPYC, Intel Xeon).", "LDA permittivity and Born charges by perturbation theory in VASP (24 atoms): 2,365 s on 16 vCPUs (AMD EPYC).", "LDA relaxation under constant forces in VASP (24 atoms): 335 s on 16 vCPUs (AMD EPYC).", "LDA levels on a fine mesh in VASP (24 atoms): 377 s on 16 vCPUs (AMD EPYC).", "HSE06 single point in VASP, 3 runs (24 atoms): 866 to 924 s each on 32 vCPUs (AMD EPYC).", "dielectric-dependent hybrid single point in VASP (24 atoms): 806 s on 32 vCPUs (AMD EPYC)."]}